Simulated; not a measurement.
{"formula": "BaTe", "space_group": "P6_3/mmc", "property": "point defect", "of": {"defect": "La on Ba's site"}, "method": {"name": "HSE06 supercell at one k-point, with the atoms held where r²SCAN+rVV10 left them after a search in PBEsol, and corrected for its size", "program": "VASP 6.6.1, with our DFT code for the band gap and the permittivities, and pydefect 0.10.1 for the correction"}, "notes": ["Charges from +1 to −1 were calculated, in a supercell of 48 atoms whose images lie 9.6 Å apart. There, at one mean-value k-point, away from Γ, VASP relaxed eleven defect structures with PBEsol, and then, with r²SCAN+rVV10, the best at each charge that the defect held. A relaxation stops, often at its first step in the second functional, once it is predicted to gain under 4 meV more in the first or 8 meV in the second, and that gain is counted. One that runs out of steps may have up to 50 meV left. The size correction (after Kumagai and Oba) uses a static permittivity of 9.3 to 13.2 by axis.", "Where La has a partly filled d or f shell, its levels are less sure, since its structures and spins come from semilocal functionals, and a hybrid too can misplace such a shell.", "Only the nearest neighbours are listed, so longer bonds may be left out.", "The remaining notes are on the crystal's structure and ground state.", "The gap in r²SCAN+rVV10 is typically 20 to 30% too narrow, by our tests."], "caution": "Some of these results are doubtful; see the notes after them.", "structure": {"cell": {"a": 4.803, "c": 8.586}, "sites": [["Ba", "2c", "1/3", "2/3", 0.25], ["Te", "2a", 0, 0, 0]], "relaxed_in": "r²SCAN+rVV10", "starting_structure": "a calculated one from the Alexandria database"}, "values": {"host_band_gap_eV": 2.01, "stable_charges": null, "transition_levels": [{"charges": "+1/0", "above_valence_band_eV": null, "below_conduction_band_eV": null}]}, "ground_state": {"method": "r²SCAN+rVV10", "program": "our DFT code", "energy_above_hull_meV_per_atom": 79, "magnetic_order": "none"}, "notes_on_the_results": {"notes": ["VASP then ran HSE06 on four of the defect's structures and on the perfect cell, with the atoms held. Those are the states that were stable in r²SCAN or might become so, with any other spin that lay lowest in PBEsol but that neither of the two could hold, and the hybrid hasn't tested any other charge. The valence-band top is the perfect cell's highest level, moved by r²SCAN's step from its k-point to the true top, and the gap of 2.0 eV is HSE06's by our DFT code. These values leave out spin–orbit coupling, which narrows the ground state's gap by 0.09 eV.", "The study in r²SCAN has these doubts. At a charge of 0 the electron settles on La, whose empty 4f levels r²SCAN puts too low, so that charge's energy and levels aren't settled. The hybrid ran only on its structures, so a level beside a charge of 0 isn't settled here either.", "As the Fermi level rises through the gap, the defect's charge seems to go from +1 to 0. (+1/0) isn't settled, and came out 1.83 eV above the valence-band top and 0.17 eV below the conduction-band bottom. No negative state was found to be stable in the gap (but no starting structure put a second electron into the first one's distortion).", "Counting from the valence-band top, the study from r²SCAN+rVV10's energies, in the same gap, has (+1/0) at 1.74 eV. That study's energy at a charge of 0 isn't plain r²SCAN's, whose self-interaction tends to spread a carrier. The trapped electron's energy is taken from its orbital, as calculated in the same structure without that carrier. Not all of that study's levels are settled.", "At a charge of +1, it has 6 Te at 3.33 Å, where Ba had 6 Te at 3.51 Å. At a charge of 0, with one unpaired electron and 35% of the atoms' spin on one La, it has 6 Te at 3.32 Å, where Ba had 6 Te at 3.51 Å.", "The remaining notes are on the crystal's structure and ground state.", "The crystal lies 79 meV per atom above another structure of this formula, a measured one (COD 9008602) in space group Fm-3m."], "on_the_method": {"known_error": "Twenty donors' levels were 0.13 eV from measured ones on average, but the eight deeper than 0.1 eV were 0.3 off and the worst 1.2."}}, "run_times": {"this_property": ["Our DFT code, r²SCAN single point, 2 runs (4 atoms): 4 s (75 k-points) and 5 s (320 k-points) on 4 vCPUs (AMD EPYC).", "Our DFT code, r²SCAN single point with band energies, 3 runs (4 atoms): from 5 s (75 k-points, bands at 19 k-points) to 7 s (144 k-points, bands at 4 k-points) on 4 vCPUs, summing to 19 s.", "Our DFT code, HSE06 single point with band energies (4 atoms, 75 k-points, bands at 1 k-point): 20 s on 16 vCPUs (Intel Xeon).", "Our DFT code, r²SCAN DFPT Γ-point phonons, permittivity and Born charges with their ground state (4 atoms, 144 k-points, 405-point k-mesh for the density and further k-points of its own for the field's response): 99 s on 4 vCPUs (Intel Xeon).", "pydefect, finite-size charge corrections, 21 runs: 2 to 4 s each on 4 vCPUs, summing to 62 s.", "Its runs, timed or not, include those on the perfect crystal, and the semilocal search for the defect's structures."]}}